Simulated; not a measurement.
{"formula": "BaScGa", "space_group": "P4/nmm", "property": "optical response and colour of a metal", "method": {"name": "r²SCAN", "program": "dft", "known_error": "In our tests on 21 metals, its reflectance near 633 nm missed the measured one by 4 percentage points in the median, but by 19 to 28 in copper, TiN and AuAl₂, and in an earlier test by 38 in VN."}, "notes": ["The spectrum is that of independent particles, without local fields or spin–orbit coupling. The free electrons' damping isn't calculated, but taken as 0.1 eV. The transitions between bands are smeared by 0.1 eV, and their lifetimes, which would smooth peaks and dips, are left out.", "A reflectance is a flat surface's at normal incidence, and the colour is that of its mirror reflection in daylight. They and ε are means over polarisations. The film is free-standing and has that mean ε, and the sunlight is AM1.5G. The sphere is far smaller than the wavelength, and a value for a range is a mean over photon energy."], "caution": "Some of these results are doubtful; see the notes after them.", "values": {"unscreened_plasma_energy_of_free_electrons_eV": null, "polarisation_of_plasmon_and_onset": "none, as they are those of the mean ε", "lowest_plasmon_eV": null, "interband_onset_eV": null, "reflectance_percent": {"450 nm": 46, "550 nm": 48, "633 nm": 51, "650 nm": 52}, "permittivity_at_633_nm": {"ε1": 1.9, "ε2": 18}, "interband_ε2": {"0.5 eV": 18, "0.75 eV": 18, "1 eV": 26, "1.25 eV": 19, "1.5 eV": 16, "2 eV": 17, "3 eV": 12, "5 eV": 5.2}, "colour_CIELAB": {"L*": 75, "a*": 0, "b*": 2, "C*": 2}, "sunlight_absorbed_by_an_opaque_piece_percent": 52, "daylight_through_a_10_nm_film_percent": 29, "width_of_hyperbolic_range_eV": 0.0, "absorption_of_a_small_sphere_in_water_um2_per_um3": {"400 to 700 nm": 17, "700 to 1350 nm": 4.9}, "mean_interband_ε2_from_800_to_2500_nm": 20}, "structure": {"origin_choice": 2, "cell": {"a": 4.952, "c": 7.557}, "sites": [["Ba", "2c", 0.25, 0.25, 0.3641], ["Sc", "2a", 0.75, 0.25, 0], ["Ga", "2c", 0.25, 0.25, 0.8176]], "relaxed_in": "r²SCAN", "starting_structure": "a calculated one from the Alexandria database"}, "ground_state": {"method": "r²SCAN", "program": "dft", "energy_above_hull_meV_per_atom": 14, "magnetic_order": "none"}, "notes_on_the_results": {"notes": ["In this method it is a semimetal, whose few free carriers depend on how the Fermi level is smeared. Their plasma energy comes out about 0.9 eV (0.8 across c and 1.0 along c), which is too rough to count as a value, and the plasmon gets none either.", "Up to 8 eV, the mean ε₂ of the transitions between bands has local peaks of 26 at 1.0 eV, 22 at 1.8 eV and 4.8 at 6.0 eV. It is already over 1 at 0.3 eV, the lowest energy that is looked at, so no onset is given.", "At 633 nm, by axis, ε is 3.2 + 20i across c and −0.72 + 15i along c.", "The absorption of a small sphere of it in water has no strong, clear peak between 0.5 and 5 eV, but rises to 93 μm² per μm³ by 5 eV. The sphere's plasmon needs ε₁ near −3.5 and a small ε₂.", "From 2.23 eV to 3.03 eV, ε₁ is negative for one polarisation and positive for another, and that is the widest of several such stretches. But to count as hyperbolic it has to be larger in size than ε₂ in both, and no such range is 0.05 eV wide. Within that stretch it comes nearest at 2.44 eV, where ε is −2.6 + 14i across c and 5.5 + 11i along c."]}, "run_times": {"this_property": ["r²SCAN single point with independent-particle optics (6 atoms, 288 k-points, 144-point k-mesh for the optics, 106 bands, k·p interpolation between the k-points): 35 s on 4 vCPUs (AMD EPYC)."]}}